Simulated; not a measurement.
{"material": "amorphous SiO₂/largely crystalline HfO₂ with an oxide layer of 75% Sc and 25% Ga", "family": "dipole layers between amorphous silica and largely crystalline hafnia", "design": {"dopant": "Ga", "codopant": "Sc", "share": 75}, "added_cations_1e14_per_cm2": {"Ga": 1.81, "Sc": 5.44}, "method": "Learned potentials made this structure. NEP89 quenched the two films, and PET-MAD relaxed them, and then, with every mass set to 25 u, melted the middle of the stack at 5000 K, held it at 3200 K for 4.5 ps, cooled it to 1400 K in 9 ps and then to 100 K, and relaxed it. r²SCAN at 500 eV (PAW, Γ point, dipole correction) then relaxed it for up to 12 steps, towards 0.12 eV/Å. Atoms tagged 0 stayed where the potentials put them, and those tagged 2 moved as one body. The undoped stacks' and crystalline oxides' values were calculated beforehand in the DFT code, with the same PAW files. A threshold shift is the vacuum step of a blank, which is the same stack with a layer of HfO₂, less this stack's.", "check_against_measurements": "This method missed its check: for six elements, differences between mean shifts were 0.32 V off, where 0.25 was allowed and predicting no change gives 0.44. That supports a large change's direction, and not its size. The other quantities are unchecked. No measured shift was compared for Ga. Measured with Sc alone, in other stacks: −0.05 V for a whole film of its oxide, with fixed charge taken out (Adachi et al., ECS Transactions 11(4), 157, 2007).", "limits": "There is no silicon channel, gate metal or fixed charge, and the layer was put at the interface by hand. The potentials have no explicit long-range electrostatics. PET-MAD's energies favour large dipoles more than r²SCAN's do, so it probably exaggerates differences between layers. The slab's free faces can set its gap. The melt's height is fixed by an assumed volume for each oxide, which the added thickness mostly repeats.", "note": "This is one small glass. Its step scatters from glass to glass by 0.6 to 1.2 V, depending on the layer, so only the mean of many is a prediction. A state's shares are as the DFT code divides it among the atoms, and another division would give other shares.", "zero_of_the_shifts": "The blank only adds HfO₂ to HfO₂, which should shift nothing, yet its vacuum step lies 0.26 ± 0.05 V from that of the stack with no layer, for an unknown cause. So the zero of these shifts is unsure by about that much, and those from the blank were mostly more negative than the measured ones. This layer's mean shift is negative from the blank and positive from the stack with no layer, so the calculation doesn't show which way it moves a threshold.", "threshold_shift_of_all_cells_V": {"mean": -0.206, "standard_error": 0.065, "cells": 125, "mean_from_the_stack_with_no_layer": 0.062}, "r2SCAN": {"vacuum_step_hafnia_less_silica_eV": 0.985, "slab_gap_eV": 1.335, "highest_filled_state_shares": {"O": 0.95, "Si": 0.0, "Hf": 0.04, "Sc": 0.0, "Ga": 0.0}, "lowest_empty_state_shares": {"O": 0.45, "Si": 0.55, "Hf": 0.0, "Sc": 0.0, "Ga": 0.0}, "threshold_shift_V": -2.84, "largest_force_left_eV_per_angstrom": 0.026, "dopants": {"Ga": {"effective_coordination_number": 3.95, "oxygen_bond_angstrom": 1.835, "share_of_its_oxygens_on_Si": 0.88, "share_of_its_oxygens_on_Hf": 0.38}, "Sc": {"effective_coordination_number": 4.77, "oxygen_bond_angstrom": 2.062, "share_of_its_oxygens_on_Si": 0.46, "share_of_its_oxygens_on_Hf": 0.62}}, "Si_O_Si_bridges": 38, "oxygens_on_one_Si": 19, "O_O_bonds": 0}, "structure_from_the_learned_potentials": {"cell_angstrom": [10.5, 10.5, 29.0], "elements": "O O O O O O O O O O Si O O Si O Si O Si Si Si O O Si O Si Si O O O O O O O O O Si Si Si Si O O O O Si Si Si Si O O O O O O Si O Si Si Si O Si Si O O O Si O O O O O O O Hf O O Hf O O O Hf Hf O Hf O Hf Hf Hf Hf O Hf O O Hf O O O Hf Hf Hf O O O O O O O O O O O O Hf Hf O Hf Hf O O O Hf O O Hf O O O O O Hf O O O O O O Hf O O Hf O O O O Hf O Sc Sc O O O O O O Sc Ga O O Ga O Sc O Sc Sc O", "tags": "00000010100110011001011100111000000101111111001101010010101110101011111111121122221111221121212211222221111222121122121111112121212212212211222211111111111111111111", "positions_angstrom": [[5.554, 1.892, 6.359], [6.562, 4.452, 5.85], [10.26, 9.547, 7.796], [0.335, 1.472, 8.915], [4.855, 10.169, 7.723], [3.696, 0.195, 5.382], [9.952, 7.773, 13.755], [0.95, 10.071, 5.469], [6.635, 1.72, 18.111], [6.982, 8.707, 7.824], [5.445, 3.518, 6.653], [2.691, 2.037, 18.511], [4.588, 2.175, 11.664], [2.313, 3.588, 6.286], [0.058, 5.784, 8.061], [3.475, 7.486, 9.745], [3.388, 4.16, 17.375], [0.138, 5.9, 6.447], [1.889, 1.726, 8.518], [4.803, 7.237, 14.779], [4.656, 7.613, 8.628], [2.144, 7.002, 8.995], [3.129, 5.527, 16.54], [6.944, 4.744, 10.567], [2.177, 0.62, 5.842], [10.296, 10.442, 9.124], [7.888, 5.704, 12.676], [2.494, 0.468, 12.038], [7.218, 0.518, 11.816], [8.821, 9.131, 5.765], [3.919, 3.954, 6.195], [5.776, 3.847, 8.243], [0.394, 7.495, 6.097], [2.238, 0.575, 7.451], [6.264, 9.827, 5.583], [7.614, 9.785, 10.871], [7.304, 8.705, 6.21], [3.066, 1.861, 11.357], [0.84, 6.125, 9.424], [1.494, 8.638, 12.525], [8.809, 10.288, 9.819], [4.042, 6.415, 10.797], [3.227, 8.891, 10.513], [1.396, 4.449, 11.784], [7.601, 5.665, 6.293], [6.919, 4.729, 9.047], [1.987, 9.58, 11.314], [4.233, 5.826, 15.39], [7.612, 5.646, 7.915], [2.506, 5.318, 12.586], [9.173, 5.46, 5.846], [10.08, 2.182, 13.948], [2.057, 3.175, 7.834], [10.387, 9.056, 6.253], [0.844, 9.841, 10.221], [5.102, 0.3, 6.239], [3.912, 6.052, 12.368], [5.566, 8.991, 8.589], [1.41, 4.806, 10.196], [4.099, 1.513, 15.011], [6.71, 4.73, 12.268], [7.103, 7.134, 5.756], [4.02, 7.335, 13.337], [1.957, 2.213, 5.42], [0.772, 8.743, 14.001], [1.336, 4.87, 5.936], [6.196, 9.39, 10.046], [8.63, 7.723, 16.072], [1.884, 2.881, 11.92], [10.32, 6.925, 10.343], [2.895, 1.676, 9.759], [8.134, 8.539, 11.839], [8.018, 8.409, 14.392], [1.038, 1.952, 16.042], [9.523, 10.059, 17.485], [1.317, 7.266, 22.085], [10.253, 2.09, 18.356], [8.396, 4.516, 19.738], [8.316, 5.9, 23.561], [10.067, 4.601, 23.19], [4.819, 2.017, 22.088], [4.819, 5.898, 23.557], [6.551, 0.33, 19.549], [8.288, 1.748, 19.946], [1.316, 3.262, 17.559], [10.149, 5.722, 19.469], [6.565, 9.85, 23.187], [6.569, 4.604, 23.188], [3.177, 9.559, 17.785], [6.659, 0.827, 16.248], [6.565, 8.377, 21.795], [4.738, 4.524, 19.701], [1.316, 2.015, 22.089], [3.349, 6.686, 17.715], [1.315, 8.706, 23.61], [8.314, 0.648, 23.565], [4.863, 8.249, 18.163], [9.89, 0.379, 19.345], [10.064, 9.852, 23.188], [3.068, 3.127, 21.804], [10.067, 3.127, 21.802], [8.314, 8.707, 23.607], [4.82, 3.457, 23.615], [8.219, 9.646, 19.648], [0.354, 10.25, 14.346], [4.753, 7.057, 19.893], [4.848, 1.677, 19.966], [4.813, 0.648, 23.56], [10.067, 8.377, 21.798], [3.066, 8.378, 21.798], [9.924, 4.494, 17.645], [8.316, 7.265, 22.083], [3.024, 5.661, 19.549], [4.742, 1.69, 16.494], [4.816, 7.266, 22.084], [3.068, 4.601, 23.19], [1.245, 10.424, 19.754], [1.317, 5.896, 23.558], [9.134, 5.004, 15.073], [6.58, 5.612, 19.447], [8.318, 7.014, 19.906], [5.2, 5.086, 12.6], [8.367, 8.261, 18.088], [1.378, 6.892, 20.037], [8.317, 3.458, 23.615], [6.574, 7.116, 18.003], [10.064, 5.848, 21.603], [3.063, 0.233, 14.939], [8.317, 2.015, 22.09], [4.885, 9.644, 19.632], [1.316, 3.455, 23.618], [3.059, 0.599, 21.604], [6.594, 4.22, 17.959], [3.067, 5.85, 21.604], [10.062, 0.599, 21.605], [3.117, 0.352, 19.415], [4.816, 8.706, 23.611], [6.564, 0.6, 21.604], [8.333, 3.126, 18.261], [1.613, 8.146, 15.251], [1.314, 0.647, 23.562], [6.568, 5.85, 21.6], [6.569, 3.128, 21.801], [3.065, 9.853, 23.188], [7.1, 3.252, 12.781], [4.846, 3.002, 18.337], [9.398, 6.843, 12.013], [6.482, 9.696, 17.548], [10.042, 7.108, 18.034], [4.47, 8.379, 15.882], [7.921, 10.249, 15.014], [8.216, 2.112, 16.258], [1.398, 4.444, 19.333], [9.106, 3.811, 13.658], [2.827, 9.289, 16.03], [6.349, 7.4, 14.431], [1.572, 5.25, 16.188], [6.082, 1.655, 12.58], [5.574, 1.139, 14.295], [9.773, 0.894, 15.824], [3.244, 2.636, 14.294], [10.155, 6.09, 16.223], [1.47, 1.617, 14.071], [10.437, 4.795, 12.361]]}, "structure_after_r2SCAN": {"cell_angstrom": [10.5, 10.5, 29.0], "elements": "O O O O O O O O O O Si O O Si O Si O Si Si Si O O Si O Si Si O O O O O O O O O Si Si Si Si O O O O Si Si Si Si O O O O O O Si O Si Si Si O Si Si O O O Si O O O O O O O Hf O O Hf O O O Hf Hf O Hf O Hf Hf Hf Hf O Hf O O Hf O O O Hf Hf Hf O O O O O O O O O O O O Hf Hf O Hf Hf O O O Hf O O Hf O O O O O Hf O O O O O O Hf O O Hf O O O O Hf O Sc Sc O O O O O O Sc Ga O O Ga O Sc O Sc Sc O", "tags": "00000010100110011001011100111000000101111111001101010010101110101011111111121122221111221121212211222221111222121122121111112121212212212211222211111111111111111111", "positions_angstrom": [[5.554, 1.892, 6.359], [6.562, 4.452, 5.85], [10.26, 9.547, 7.796], [0.335, 1.472, 8.915], [4.855, 10.169, 7.723], [3.696, 0.195, 5.382], [9.976, 7.835, 13.755], [0.95, 10.071, 5.469], [6.673, 1.786, 18.111], [6.982, 8.707, 7.824], [5.445, 3.518, 6.653], [2.729, 2.101, 18.529], [4.622, 2.172, 11.617], [2.313, 3.588, 6.286], [0.058, 5.784, 8.061], [3.462, 7.514, 9.738], [3.433, 4.188, 17.314], [0.138, 5.9, 6.447], [1.889, 1.726, 8.518], [4.848, 7.287, 14.766], [4.656, 7.613, 8.628], [2.134, 7.054, 8.962], [3.164, 5.58, 16.532], [6.971, 4.683, 10.555], [2.177, 0.62, 5.842], [10.296, 10.442, 9.124], [7.895, 5.74, 12.625], [2.496, 0.508, 12.016], [7.228, 0.571, 11.755], [8.821, 9.131, 5.765], [3.919, 3.954, 6.195], [5.776, 3.847, 8.243], [0.394, 7.495, 6.097], [2.238, 0.575, 7.451], [6.264, 9.827, 5.583], [7.621, 9.809, 10.856], [7.304, 8.705, 6.21], [3.087, 1.896, 11.343], [0.84, 6.177, 9.42], [1.509, 8.675, 12.518], [8.798, 10.327, 9.776], [4.013, 6.441, 10.786], [3.229, 8.928, 10.492], [1.417, 4.501, 11.768], [7.601, 5.665, 6.293], [6.919, 4.729, 9.047], [2.0, 9.616, 11.311], [4.256, 5.884, 15.363], [7.612, 5.646, 7.915], [2.511, 5.375, 12.588], [9.173, 5.46, 5.846], [10.136, 2.237, 13.914], [2.057, 3.175, 7.834], [10.387, 9.056, 6.253], [0.847, 9.852, 10.214], [5.102, 0.3, 6.239], [3.927, 6.092, 12.368], [5.566, 8.991, 8.589], [1.429, 4.866, 10.175], [4.144, 1.548, 14.99], [6.723, 4.747, 12.266], [7.103, 7.134, 5.756], [4.077, 7.388, 13.309], [1.957, 2.213, 5.42], [0.805, 8.788, 14.008], [1.336, 4.87, 5.936], [6.203, 9.396, 10.032], [8.658, 7.764, 16.103], [1.924, 2.942, 11.859], [10.32, 6.983, 10.326], [2.906, 1.676, 9.742], [8.16, 8.575, 11.797], [8.061, 8.448, 14.443], [1.077, 2.003, 16.051], [9.562, 10.128, 17.506], [1.352, 7.351, 22.097], [10.302, 2.154, 18.377], [8.429, 4.585, 19.755], [8.352, 5.985, 23.573], [10.103, 4.686, 23.202], [4.855, 2.102, 22.1], [4.855, 5.982, 23.57], [6.585, 0.406, 19.57], [8.321, 1.821, 19.954], [1.361, 3.318, 17.58], [10.193, 5.794, 19.488], [6.601, 9.934, 23.199], [6.605, 4.689, 23.2], [3.222, 9.625, 17.781], [6.698, 0.884, 16.267], [6.601, 8.462, 21.808], [4.759, 4.596, 19.691], [1.352, 2.1, 22.102], [3.401, 6.734, 17.699], [1.351, 8.791, 23.622], [8.35, 0.733, 23.577], [4.907, 8.322, 18.171], [9.928, 0.45, 19.379], [10.1, 9.936, 23.2], [3.103, 3.212, 21.816], [10.103, 3.212, 21.814], [8.349, 8.792, 23.62], [4.856, 3.542, 23.627], [8.259, 9.716, 19.67], [0.39, 10.292, 14.361], [4.779, 7.135, 19.893], [4.889, 1.747, 19.966], [4.849, 0.733, 23.572], [10.103, 8.462, 21.81], [3.102, 8.463, 21.81], [9.95, 4.556, 17.653], [8.352, 7.35, 22.095], [3.059, 5.761, 19.573], [4.787, 1.758, 16.464], [4.852, 7.35, 22.096], [3.104, 4.686, 23.202], [1.285, 10.49, 19.756], [1.353, 5.981, 23.571], [9.194, 5.088, 15.019], [6.611, 5.68, 19.464], [8.354, 7.087, 19.913], [5.208, 5.106, 12.556], [8.4, 8.32, 18.13], [1.411, 6.968, 20.04], [8.353, 3.543, 23.627], [6.612, 7.184, 18.023], [10.1, 5.933, 21.615], [3.109, 0.271, 14.938], [8.353, 2.099, 22.102], [4.929, 9.711, 19.639], [1.352, 3.54, 23.63], [3.095, 0.684, 21.616], [6.635, 4.291, 17.975], [3.102, 5.935, 21.616], [10.098, 0.684, 21.617], [3.158, 0.413, 19.435], [4.852, 8.79, 23.623], [6.6, 0.684, 21.616], [8.369, 3.195, 18.291], [1.671, 8.187, 15.23], [1.349, 0.732, 23.574], [6.604, 5.934, 21.612], [6.605, 3.213, 21.813], [3.101, 9.937, 23.2], [7.114, 3.276, 12.791], [4.886, 3.073, 18.342], [9.419, 6.887, 12.02], [6.522, 9.758, 17.553], [10.082, 7.176, 18.051], [4.526, 8.441, 15.858], [7.952, 10.286, 15.031], [8.262, 2.161, 16.257], [1.446, 4.528, 19.315], [9.134, 3.843, 13.656], [2.873, 9.327, 16.033], [6.396, 7.417, 14.41], [1.601, 5.325, 16.19], [6.101, 1.678, 12.577], [5.612, 1.151, 14.274], [9.814, 0.934, 15.876], [3.299, 2.652, 14.229], [10.179, 6.122, 16.26], [1.5, 1.654, 14.106], [10.45, 4.837, 12.324]]}, "run_times": ["melt and quench of 2 cells with the learned potential PET-MAD, 64 runs (164 atoms): 4,152 to 5,146 s each on 4 vCPUs (AMD EPYC).", "r²SCAN relaxation, 127 runs (164 atoms): 97 to 1,127 s each on 16 vCPUs (AMD EPYC, Intel Xeon).", "HSE06 single point, 4 runs (164 atoms): 407 to 981 s each on 16 vCPUs (AMD EPYC, Intel Xeon)."]}